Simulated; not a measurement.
{"formula": "C14H18O12S2Zn", "space_group": "P-1", "property": "band gap", "method": {"name": "HSE06, without phonons or spin–orbit coupling, but for the values that name the coupling", "program": "dft", "known_error": "In our tests on 150 semiconductors to which it gave 1 to 4 eV, HSE06 missed the measured gap by 0.3 eV on average, and was up to about 1 eV too narrow in ionic ones."}, "notes": ["Coordinates of k are in the reciprocal axes of the conventional cell."], "values": {"band_gap_eV": 3.7, "gap_type": "indirect", "valence_top_at": "zone-boundary point k = (−0.5, 0.5, 0.5)", "conduction_bottom_at": "zone-boundary point k = (0.5, 0, 0)", "least_direct_gap_eV": 3.74, "least_direct_gap_at": "zone-boundary point k = (−0.5, 0.5, 0.5)", "band_gap_with_spin_orbit_eV": 3.7}, "structure": {"cell": {"a": 5.356, "b": 6.85, "c": 11.995, "alpha": 90.8, "beta": 95.89, "gamma": 101.68}, "sites": [["Zn", "1a", 0, 0, 0], ["H", "2i", 0.0357, 0.6597, 0.9028], ["H", "2i", 0.0954, 0.0227, 0.676], ["H", "2i", 0.0988, 0.6086, 0.4556], ["H", "2i", 0.1062, 0.7087, 0.2578], ["H", "2i", 0.1036, 0.133, 0.478], ["H", "2i", 0.1682, 0.2636, 0.18], ["H", "2i", 0.3015, 0.3962, 0.8868], ["H", "2i", 0.3098, 0.5836, 0.7393], ["H", "2i", 0.4776, 0.6091, 0.9079], ["C", "2i", 0.2705, 0.1048, 0.6466], ["C", "2i", 0.2751, 0.689, 0.4275], ["C", "2i", 0.2779, 0.7441, 0.3166], ["C", "2i", 0.2745, 0.1629, 0.5368], ["C", "2i", 0.4925, 0.3025, 0.3772], ["C", "2i", 0.4984, 0.7386, 0.5017], ["C", "2i", 0.4958, 0.1514, 0.7191], ["O", "2i", 0.1035, 0.2669, 0.1004], ["O", "2i", 0.2495, 0.8496, 0.0862], ["O", "2i", 0.2882, 0.6069, 0.6561], ["O", "2i", 0.2837, 0.1481, 0.9024], ["O", "2i", 0.2936, 0.2506, 0.314], ["O", "2i", 0.3125, 0.5397, 0.8717], ["S", "2i", 0.4889, 0.0512, 0.8567]], "relaxed_in": "r²SCAN+rVV10", "starting_structure": "a measured one from the Crystallography Open Database"}, "ground_state": {"method": "r²SCAN+rVV10", "program": "dft", "energy_above_hull_meV_per_atom": 162, "band_gap_eV": 2.68, "magnetic_order": "none"}, "notes_on_the_results": {"notes": ["Spin–orbit coupling doesn't change the gap in r²SCAN on this structure, and so is taken not to change HSE06's.", "The remaining notes are on the crystal's structure and ground state.", "Its volume ends 5% smaller than in the measured structure from which it began. The calculation leaves out thermal and zero-point expansion."]}, "run_times": {"this_property": ["HSE06 single point with band energies (47 atoms, 30 k-points, bands at 6 k-points): 34 s on 32 vCPUs (AMD EPYC).", "r²SCAN single point, 2 runs (47 atoms): 9 s (24 k-points) and 17 s (96 k-points) on 16 vCPUs (AMD EPYC).", "r²SCAN single point with band energies, 3 runs (47 atoms, 24 k-points): from 10 s (bands at 15 k-points) to 18 s (bands at 107 k-points) on 16 vCPUs (AMD EPYC), summing to 42 s.", "r²SCAN+SOC single point with band energies (47 atoms, 24 k-points, with a search for the band edges over many further k-points): 44 s on 16 vCPUs (AMD EPYC).", "Together these used 48 vCPU-minutes.", "Of these, the runs added for a study of the band edges with spin–orbit coupling (methods run: r²SCAN, r²SCAN+SOC) used 30 vCPU-minutes.", "A calculation may also rest on runs that weren't added for it."]}}